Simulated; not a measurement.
{"formula": "Cr3Si", "space_group": "Pm-3n", "property": "relaxed structure and ground state", "method": {"name": "optB88-vdW", "program": "VASP 6.6.1", "in_general": "The crystal is relaxed with density functional theory in VASP, a plane-wave PAW code, using optB88-vdW, a nonlocal van der Waals functional, with spin. DFT starts from a learned potential's guess (PET-MAD or PET-OMat) where that lies near the starting structure, and from the starting structure too where the guess goes far. A few collinear magnetic orders are tried wherever a moment survives, and the relaxation keeps the starting symmetry unless such an order lowers it. All this is at 0 K, for perfectly ordered crystals, without zero-point energy, spin–orbit coupling or a Hubbard U. VASP gives the energies, forces and stresses, and our own optimiser moves the atoms and the cell, with the stress corrected for the finite cutoff."}, "values": {"volume_Å3_per_atom": 11.46, "density_g_per_cm3": 6.67, "formation_energy_eV_per_atom": -0.272, "band_gap_eV": 0.0, "magnetic_order": "none"}, "structure": {"cell": {"a": 4.51}, "sites": [["Cr", "6c", 0.25, 0, 0.5], ["Si", "2a", 0, 0, 0]], "relaxed_in": "optB88-vdW", "starting_structure": "a measured one from the Crystallography Open Database", "before_relaxation": {"space_group": "Pm-3n", "cell": {"a": 4.555}, "sites": [["Cr", "6c", 0.25, 0, 0.5], ["Si", "2a", 0, 0, 0]]}}, "measured": ["Measured at an unlisted temperature: a = 4.555 Å (Arkiv foer Kemi, Mineralogi och Geologi, A 11, 1, 1933; COD 1010032). Cells that old were often given in kX units, and so may be 0.2% too short. The relaxed volume is 2.9% smaller."], "notes_on_the_results": {"notes": ["Relaxed Cr₃Si: space group Pm-3n, 8 atoms in the primitive cell, 11.46 Å³ per atom, 6.67 g/cm³", "Neighbours: Cr has 10 Cr (2 at 2.25 and 8 at 2.76 Å) and 4 Si at 2.52 Å. Si has 12 Cr at 2.52 Å [icosahedron]. The shortest Si–Si distance is 3.91 Å.", "Formation energy: −0.272 eV per atom, from antiferromagnetic bcc Cr (space group Im-3m) and Si (space group Fd-3m).", "Magnetism: no moments. No lower state came from starting with parallel or opposed spins.", "Band gap (optB88-vdW): none, so it is a metal. The density of states at the Fermi level, averaged over about 0.1 eV, is 0.70 per eV per atom."]}, "run_times": {"this_calculation": ["VASP, optB88-vdW single point, 10 runs (8 atoms): from 24 s (256 k-points, light settings) to 4.5 min (256 k-points, spin-polarised, light settings) on 16 vCPUs, summing to 15 min.", "VASP, optB88-vdW single point, 7 runs (16 atoms, 128 k-points, spin-polarised, light settings): 1.8 to 9.1 min each on 32 vCPUs, summing to 28 min.", "The learned potential PET-OMat, finite-difference Hessian to precondition DFT's relaxation (8 atoms): 8 s on 4 vCPUs (AMD EPYC).", "VASP, optB88-vdW relaxation (8 atoms, 256 k-points, 3 steps): 99 s on 16 vCPUs (AMD EPYC).", "VASP, optB88-vdW single point with band energies (8 atoms, 500 k-points, bands at 68 k-points): 79 s on 16 vCPUs (AMD EPYC).", "Together these used 20 vCPU-hours."]}}